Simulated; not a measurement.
{"material": "Fm-3m Co₂MnSi(111) on Pnma NiGe(101)", "family": "joints between two conductors", "design": {"substrate": "NiGe", "film": "Co2MnSi", "fit": 1}, "method": "One abrupt interface between two stoichiometric slabs in vacuum, at 0 K, with the film strained to the substrate. Indices are on the axes of each space group's standard setting. Each crystal was relaxed beforehand in r²SCAN+rVV10 in VASP. The learned potential PET-MAD ranked its faces and endings, and with D3 chose the arrangement, and but for magnetic metals and some other magnets set the film's thinning and inner displacements and each slab's far face, which DFT holds as they are. r²SCAN+rVV10 in our DFT code (PAW, 480 eV, dipole correction) relaxed up to 6 Å on each side of the interface, and the same atoms of each slab alone, for up to three pairs of endings. The values are those of the pair with the highest work of separation less the cost of its two cuts, which is the potential's less what the bare slabs gain in DFT. That pair's bare substrate is then looked up in a table, made once beforehand, of the slabs that this library's calculations relaxed for the same cut of that face. The lowest in the same cell and on the same k-mesh is taken, unless one on another mesh, or in a smaller cell that tiles this one, is clearly lower. Any with more paired anions is passed over. The table's slab is run as it stands, in this cell and on this k-mesh, and here it's 0.05 J/m² lower than the search's own. So the work of separation, the substrate's bare levels and the contact potential are that slab's. The bare film is the search's own, and may not be its lowest.", "check_against_measurements": {"summary": "The works were compared with published values for 30 pairs. The 6 pairs of solid elements, whose values rest on estimated surface energies, were 0.27 J/m² off (root mean square), but the 24 of a metal on a carbide, nitride or boride, mostly measured as liquid drops and then raised by 28% (the median by which the solid metals' calculated surface energies exceed their liquids' measured surface tensions), were 1.3 J/m² too high on average, and their differences hardly beat predicting none (1.15 against 1.26 J/m²). The work functions of 41 faces, nearly all of elements, were 0.31 eV off, and 0.11 eV too low on average. Works between other compounds, and the distance, are unchecked. About a fifth of the library was added after this comparison: most of its magnets, ordered alloys and semimetals, every crystal of over 24 atoms, and those with Pr, Nd or a noble gas.", "properties": {"work of separation": {"bar": "missed, with an error in a change of 1.18 J/m², against a bar of 0.45 and 1.44 for predicting no change", "least_change_taken_as_resolved": "1.45 J/m²"}, "contact potential": {"bar": "missed, with an error in a change of 0.41 eV, against a bar of 0.30 and 0.82 for predicting no change", "least_change_taken_as_resolved": "0.45 eV"}}}, "warnings": ["Nothing tests how far the two crystals would react in time, or whether this interface could be grown. Other faces, endings or oxygen contents can give very different values."], "caution": "Some of these results are doubtful; see the notes after them.", "substrate": {"formula": "NiGe", "space_group": "Pnma", "lattice_lengths_A": [5.315, 3.426, 5.777], "face": "(101)", "cells_in_the_ending": 1, "outer_planes_before_relaxing": "Ge, Ni₂Ge at 0.8 Å, Ni₂Ge at 2.3 Å", "on_the_relaxed_bare_face": "each element's outermost atom lies at a depth of 0.0 Å for Ge and 0.9 Å for Ni", "bare_work_function_eV": 4.83}, "film": {"formula": "Co2MnSi", "space_group": "Fm-3m", "lattice_lengths_A": [5.573, 5.573, 5.573], "face": "(111)", "cells_in_the_ending": 1, "outer_planes_before_relaxing": "Co, Mn at 0.8 Å, Co at 1.6 Å, Si at 2.4 Å", "on_the_relaxed_bare_face": "each element's outermost atom lies at a depth of 0.0 Å for Co, 0.8 Å for Mn and 2.3 Å for Si", "note": "The lattice lengths are the unstrained crystal's, and the bare levels the strained film's.", "bare_work_function_eV": 3.93}, "fit": "4 cells of Co₂MnSi(111) on 2 of NiGe(101), with [1-21] along [010], in 53.8 Å² and 112 atoms; the film is strained by +0.4% and −0.4% in the plane and +0.0% along its normal", "values": {"work_of_separation_J_per_m2": 4.16, "shortest_distance_across_A": 2.22, "contact_potential_eV": -0.9}, "standard_errors": {"work_of_separation_J_per_m2": 0.07, "shortest_distance_across_A": 0.06, "contact_potential_eV": 0.05}, "definitions": {"work_of_separation_J_per_m2": "The energy to part the interface into two relaxed slabs, with the film still strained.", "shortest_distance_across_A": "The shortest distance between an atom of the substrate and one of the film.", "contact_potential_eV": "The film's work function less the substrate's, on the bare faces that join.", "standard_errors": "Rough allowances for tied endings or joined cells, a field in a slab, charge in r²SCAN's bands or a semimetal's gap on the k-mesh. They aren't statistical, and leave out the method's own error."}, "search": ["the learned potential PET-MAD, with D3's dispersion, relaxed 48 placings of 6 pairs of endings, and has a work of separation of 4.18 J/m² for this one, against its own bare slabs", "NiGe ends, before relaxing and in one cell of its face, in Ge, Ni₂Ge at 0.8 Å, Ni₂Ge at 2.3 Å", "Co₂MnSi ends, before relaxing and in one cell of its face, in Co, Mn at 0.8 Å, Co at 1.6 Å, Si at 2.4 Å", "the potential has no spin, and was given Ni in place of Co", "in the search, ferromagnetic Co₂MnSi kept its bulk's structure throughout"], "other_endings": ["with NiGe ending in Ni₂Ge, Ge at 0.8 Å, Ge at 1.6 Å, Ni₂Ge at 2.4 Å, the search's own cells rank 0.02 J/m² behind in the same DFT, and that pair was taken no further", "with Co₂MnSi ending in Mn, Co at 0.8 Å, Si at 1.6 Å, Co at 2.4 Å, the search's own cells rank 0.77 J/m² behind in the same DFT, and that pair was taken no further", "another pair of endings ties with the first, in this ranking or in the potential's alone, so its values could have come first"], "bonding": "shortest distance across 2.22 Å (Co–Ni, the film's atom first); contacts within 1.17 times their covalent radii and 0.7 Å of both atoms' shortest: Co–Ni 18.6 per nm² at 2.22–2.92 Å, Co–Ge 26.0 per nm² at 2.30–2.69 Å, Mn–Ni 7.4 per nm² at 2.46–3.01 Å, Mn–Ge 16.7 per nm² at 2.58–2.91 Å", "structure": {"cell_A": [[6.851, 0.0, 0.0], [0.0, 7.85, 0.0], [0.0, 0.0, 38.4]], "symbols": "Ge Ge Ni Ni Ni Ni Ge Ge Ge Ge Ni Ni Ni Ni Ge Ge Ge Ge Ni Ni Ni Ni Ge Ge Ge Ge Ni Ni Ni Ni Ge Ge Ge Ge Ni Ni Ni Ni Ge Ge Ge Ge Ni Ni Ni Ni Ge Ge Si Co Mn Co Si Co Mn Co Si Co Mn Co Si Co Mn Co Si Co Mn Co Si Co Mn Co Si Co Mn Co Si Co Mn Co Si Co Mn Co Si Co Mn Co Si Co Mn Co Si Co Mn Co Si Co Mn Co Si Co Mn Co Si Co Mn Co Si Co Mn Co", "substrate_atoms": 48, "positions_from_the_learned_potential_A": [[0.85, 4.12, 7.25], [0.86, 0.81, 7.84], [2.57, 2.49, 8.0], [0.86, 6.34, 8.17], [2.57, 0.15, 9.46], [0.86, 4.0, 9.59], [2.57, 5.66, 9.59], [2.57, 2.46, 10.29], [0.86, 0.37, 11.11], [0.86, 5.03, 11.8], [2.57, 6.68, 11.88], [0.86, 2.71, 11.94], [2.42, 4.46, 13.43], [0.87, 0.47, 13.45], [2.58, 2.1, 13.52], [2.55, 6.83, 14.26], [0.8, 4.63, 15.22], [0.88, 1.59, 15.75], [2.75, 3.1, 15.65], [0.81, 7.06, 15.9], [2.02, 1.21, 17.97], [0.37, 5.08, 17.48], [2.58, 6.67, 17.51], [2.46, 3.92, 17.77], [4.28, 4.12, 7.25], [4.28, 0.81, 7.84], [6.0, 2.49, 8.0], [4.28, 6.34, 8.17], [6.0, 0.15, 9.46], [4.28, 4.0, 9.59], [5.99, 5.66, 9.59], [5.99, 2.46, 10.29], [4.28, 0.37, 11.11], [4.28, 5.03, 11.8], [6.0, 6.68, 11.88], [4.28, 2.71, 11.94], [6.12, 4.4, 13.37], [4.28, 0.45, 13.41], [5.98, 2.08, 13.59], [6.02, 6.81, 14.2], [4.29, 4.69, 14.74], [4.07, 1.39, 16.46], [5.81, 3.1, 15.78], [4.34, 7.05, 15.79], [6.22, 1.04, 17.44], [4.48, 4.9, 16.91], [5.51, 6.81, 18.14], [5.52, 3.2, 18.25], [4.24, 1.14, 31.15], [5.38, 7.03, 30.34], [3.09, 7.03, 29.54], [4.24, 1.14, 28.73], [5.38, 7.03, 27.93], [3.09, 7.03, 27.12], [4.24, 1.14, 26.32], [5.38, 7.03, 25.52], [3.09, 7.03, 24.71], [4.24, 1.14, 23.91], [5.38, 7.03, 23.1], [3.09, 7.03, 22.3], [4.24, 1.14, 21.49], [5.38, 7.03, 20.69], [3.09, 7.03, 19.88], [4.24, 1.14, 19.08], [4.24, 5.07, 31.15], [5.38, 3.11, 30.34], [3.09, 3.11, 29.54], [4.24, 5.07, 28.73], [5.38, 3.11, 27.93], [3.09, 3.11, 27.12], [4.24, 5.07, 26.32], [5.38, 3.11, 25.52], [3.09, 3.11, 24.71], [4.24, 5.07, 23.91], [5.38, 3.11, 23.1], [3.09, 3.11, 22.3], [4.24, 5.07, 21.49], [5.38, 3.11, 20.69], [3.09, 3.11, 19.88], [4.24, 5.07, 19.08], [0.81, 3.11, 31.15], [1.95, 1.14, 30.34], [6.52, 1.14, 29.54], [0.81, 3.11, 28.73], [1.95, 1.14, 27.93], [6.52, 1.14, 27.12], [0.81, 3.11, 26.32], [1.95, 1.14, 25.52], [6.52, 1.14, 24.71], [0.81, 3.11, 23.91], [1.95, 1.14, 23.1], [6.52, 1.14, 22.3], [0.81, 3.11, 21.49], [1.95, 1.14, 20.69], [6.52, 1.14, 19.88], [0.81, 3.11, 19.08], [0.81, 7.03, 31.15], [1.95, 5.07, 30.34], [6.52, 5.07, 29.54], [0.81, 7.03, 28.73], [1.95, 5.07, 27.93], [6.52, 5.07, 27.12], [0.81, 7.03, 26.32], [1.95, 5.07, 25.52], [6.52, 5.07, 24.71], [0.81, 7.03, 23.91], [1.95, 5.07, 23.1], [6.52, 5.07, 22.3], [0.81, 7.03, 21.49], [1.95, 5.07, 20.69], [6.52, 5.07, 19.88], [0.81, 7.03, 19.08]], "relaxed_positions_A": [[0.85, 4.12, 7.25], [0.86, 0.81, 7.84], [2.57, 2.49, 8.0], [0.86, 6.34, 8.17], [2.57, 0.15, 9.46], [0.86, 4.0, 9.59], [2.57, 5.66, 9.59], [2.57, 2.46, 10.29], [0.86, 0.37, 11.11], [0.86, 5.03, 11.8], [2.57, 6.68, 11.88], [0.86, 2.71, 11.94], [2.46, 4.42, 13.43], [0.92, 0.44, 13.43], [2.59, 2.1, 13.58], [2.55, 6.76, 14.28], [0.78, 4.61, 15.17], [0.9, 1.52, 15.68], [2.63, 3.12, 15.8], [0.7, 6.96, 15.94], [2.07, 1.08, 17.81], [-0.03, 4.77, 17.38], [2.74, 6.79, 17.19], [2.17, 4.44, 18.13], [4.28, 4.12, 7.25], [4.28, 0.81, 7.84], [6.0, 2.49, 8.0], [4.28, 6.34, 8.17], [6.0, 0.15, 9.46], [4.28, 4.0, 9.59], [5.99, 5.66, 9.59], [5.99, 2.46, 10.29], [4.28, 0.37, 11.11], [4.28, 5.03, 11.8], [6.0, 6.68, 11.88], [4.28, 2.71, 11.94], [6.07, 4.35, 13.34], [4.25, 0.42, 13.41], [5.98, 2.04, 13.58], [6.07, 6.76, 14.13], [4.31, 4.64, 14.8], [4.12, 1.39, 16.29], [5.82, 3.04, 15.76], [4.5, 7.0, 15.75], [6.29, 0.88, 17.3], [4.24, 4.79, 17.01], [5.57, 6.65, 18.09], [5.5, 2.9, 18.21], [4.35, 0.8, 31.05], [5.49, 6.69, 30.25], [3.21, 6.69, 29.44], [4.35, 0.8, 28.64], [5.49, 6.69, 27.83], [3.21, 6.69, 27.03], [4.35, 0.8, 26.22], [5.49, 6.69, 25.42], [3.21, 6.69, 24.62], [4.35, 0.8, 23.8], [5.5, 6.7, 23.01], [3.22, 6.7, 22.2], [4.35, 0.81, 21.37], [5.51, 6.7, 20.61], [3.21, 6.73, 19.79], [4.34, 0.79, 18.91], [4.35, 4.73, 31.05], [5.49, 2.77, 30.25], [3.21, 2.77, 29.44], [4.35, 4.73, 28.64], [5.49, 2.77, 27.83], [3.21, 2.77, 27.03], [4.35, 4.73, 26.22], [5.49, 2.77, 25.42], [3.21, 2.77, 24.62], [4.36, 4.73, 23.83], [5.5, 2.76, 23.02], [3.22, 2.76, 22.19], [4.38, 4.73, 21.5], [5.51, 2.77, 20.63], [3.23, 2.72, 19.73], [4.42, 4.76, 19.22], [0.92, 2.77, 31.05], [2.07, 0.8, 30.25], [6.63, 0.8, 29.44], [0.92, 2.77, 28.64], [2.07, 0.8, 27.83], [6.63, 0.8, 27.03], [0.92, 2.77, 26.22], [2.07, 0.8, 25.42], [6.63, 0.8, 24.62], [0.93, 2.76, 23.81], [2.07, 0.8, 22.99], [6.64, 0.8, 22.18], [0.94, 2.76, 21.4], [2.06, 0.81, 20.55], [6.64, 0.77, 19.76], [0.9, 2.74, 19.01], [0.92, 6.69, 31.05], [2.07, 4.73, 30.25], [6.63, 4.73, 29.44], [0.92, 6.69, 28.64], [2.07, 4.73, 27.83], [6.63, 4.73, 27.03], [0.92, 6.69, 26.22], [2.07, 4.73, 25.42], [6.63, 4.73, 24.62], [0.93, 6.69, 23.8], [2.08, 4.73, 23.02], [6.67, 4.74, 22.21], [0.95, 6.71, 21.36], [2.11, 4.73, 20.62], [6.72, 4.77, 19.83], [1.0, 6.71, 18.83]], "largest_force_eV_per_A": 0.066}, "notes_on_the_results": {"warnings": ["The joined cell has rearranged, moving an atom of Ge in NiGe by 1.3 Å, and another search could end elsewhere.", "Alone, the slab of NiGe has rearranged, moving an atom of Ge by 1.4 Å. Its bare levels are that slab's, and the work is measured against it.", "The method joins the film to the table's slab again only where under 0.5 J/m² of work is left, so this joined cell is the search's own, and may not be the lowest. A lower one would have a higher work, and could have another line-up and dipole.", "The comparison with measurements had each search's own bare slabs and joined cell, so it doesn't test a work that is found this way."]}, "run_times": ["structure search with the learned potential PET-MAD and D3 (112 atoms): 227 s on 16 vCPUs (Intel Xeon).", "r²SCAN+rVV10 relaxation of a slab in our DFT code, 8 runs (48 to 112 atoms): 44 to 3,648 s each on 16 vCPUs (AMD EPYC, Intel Xeon).", "r²SCAN+rVV10 single point of a slab in our DFT code, 3 runs (112 atoms): 338 to 976 s each on 60 vCPUs (AMD EPYC, Intel Xeon).", "r²SCAN+rVV10 single point of a slab in our DFT code, 4 runs (48 to 64 atoms): 69 to 594 s each on 16 vCPUs (Intel Xeon).", "r²SCAN+rVV10 single point of the table's slab in our DFT code (48 atoms): 99 s on 16 vCPUs (Intel Xeon)."]}